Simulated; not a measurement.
{"formula": "C14H11LiO4", "space_group": "P-1", "property": "point defect", "of": {"defect": "O vacancy", "site": ["O", "2i", 0.3388, 0.6643, 0.9958]}, "method": {"name": "DD-RSH-CAM supercell at one k-point, with the atoms held where r²SCAN+rVV10 left them after a search in PBEsol, and corrected for its size", "program": "VASP 6.6.1, with our DFT code for the band gap and the permittivities, and pydefect 0.10.1 for the correction", "known_error": "Seven anion vacancies' levels were 0.2 eV from measured ones on average."}, "notes": ["Only the nearest neighbours are listed, so longer bonds may be left out.", "In our tests on nine oxides of Zn, Cd or main-group metals, DD-RSH-CAM's gap was always wider than the measured one, by 0.7 eV on average. So this gap may be too wide, and levels may lie nearer one edge or both than is given.", "The remaining notes are on the crystal's structure and ground state.", "The gap in r²SCAN+rVV10 is typically 20 to 30% too narrow, by our tests."], "caution": "Some of these results are doubtful; see the notes after them.", "values": {"host_band_gap_eV": 6.14, "stable_charges": null, "transition_levels": [{"charges": "+2/0", "above_valence_band_eV": null, "below_conduction_band_eV": null}]}, "structure": {"cell": {"a": 5.359, "b": 8.265, "c": 13.14, "alpha": 95.68, "beta": 94.6, "gamma": 95.04}, "sites": [["Li", "2i", 0.2034, 0.0586, 0.0614], ["H", "2i", 0.0467, 0.1635, 0.6307], ["H", "2i", 0.0278, 0.444, 0.9216], ["H", "2i", 0.079, 0.2206, 0.2246], ["H", "2i", 0.1387, 0.3697, 0.3989], ["H", "2i", 0.1622, 0.7743, 0.2094], ["H", "2i", 0.185, 0.6673, 0.4798], ["H", "2i", 0.3712, -0.0054, 0.2929], ["H", "2i", 0.3631, 0.4583, 0.2624], ["H", "2i", 0.4161, 0.7665, 0.0404], ["H", "2i", 0.444, 0.3235, 0.6035], ["H", "2i", 0.4291, 0.1423, 0.4672], ["C", "2i", 0.0118, 0.2948, 0.7778], ["C", "2i", 0.0292, 0.7131, 0.6241], ["C", "2i", 0.0615, 0.7977, 0.7218], ["C", "2i", 0.1288, 0.2608, 0.6884], ["C", "2i", 0.1194, 0.4173, 0.8523], ["C", "2i", 0.2119, 0.7338, 0.5559], ["C", "2i", 0.278, 0.9035, 0.7519], ["C", "2i", 0.3164, 0.9948, 0.857], ["C", "2i", 0.3533, 0.3498, 0.6732], ["C", "2i", 0.3451, 0.5057, 0.8374], ["C", "2i", 0.4277, 0.8398, 0.5855], ["C", "2i", 0.4618, 0.4717, 0.7476], ["C", "2i", 0.461, 0.9234, 0.6832], ["C", "2i", 0.4616, 0.6394, 0.9138], ["O", "2i", 0.1379, 0.9928, 0.9135], ["O", "2i", 0.3388, 0.6643, 0.9958], ["O", "2i", 0.344, 0.2774, 0.0992], ["O", "2i", 0.4673, 0.931, 0.115]], "relaxed_in": "r²SCAN+rVV10", "starting_structure": "a measured one from the Crystallography Open Database"}, "ground_state": {"method": "r²SCAN+rVV10", "program": "our DFT code", "energy_above_hull_meV_per_atom": 153, "magnetic_order": "none"}, "notes_on_the_results": {"notes": ["Charges from +2 to −2 were calculated, in a supercell of 120 atoms whose images lie 9.4 Å apart. There, at one mean-value k-point, away from Γ, VASP relaxed eleven defect structures with PBEsol, and then, with r²SCAN+rVV10, the best at each charge that the defect held. A relaxation stops, often at its first step in the second functional, once it is predicted to gain under 4 meV more in the first or 8 meV in the second, and that gain is counted. One that runs out of steps may have up to 50 meV left. The size correction (after Kumagai and Oba) uses a static permittivity of 2.6 to 4.2 by axis. Of two sites it is on the one that is lowest at a charge of 0, by 1.64 eV in PBEsol. Its other charges were started only there, and on another site its levels may differ. Of the four sites that O has, only three were calculated.", "VASP then ran DD-RSH-CAM on five of the defect's structures and on the perfect cell, with the atoms held. Those are the states that were stable in r²SCAN or might become so, and the hybrid hasn't tested any other charge. The valence-band top is the perfect cell's highest level, moved by r²SCAN's step from its k-point to the true top, and the gap of 6.1 eV is DD-RSH-CAM's by our DFT code. DD-RSH-CAM's share of exact exchange falls from 100% at short range to 36% at long range, which is the inverse of the crystal's electronic permittivity, and is half way between at 0.4 Å.", "The study in r²SCAN has these doubts. At a charge of +2, but for the move of the valence-band top to HSE06's, holes are bound hardly more deeply than in the perfect crystal, if at all, and may lie on the host. So that charge isn't counted. Whether a charge more positive than 0 is stable isn't known, since that turns on an energy that this method can't give. The hybrid ran only on its structures, so a level beside a charge of +2 isn't settled here either.", "A charge of −1 isn't counted, since its last carriers may belong to the host, and stay near the defect only in so small a cell. But it may be a real state of the defect.", "As the Fermi level rises through the gap, the defect's charge seems to go from +2 to 0, then −1. (+2/0) isn't settled, and came out 1.28 eV above the valence-band top and 4.86 eV below the conduction-band bottom. It takes more than one electron at once (negative U), and there the charge +1 lies 0.69 eV higher. (0/−1) isn't settled, and came out 5.54 eV above the valence-band top and 0.60 eV below the conduction-band bottom.", "Counting from the valence-band top, the study from r²SCAN+rVV10's energies, in HSE06's gap of 4.4 eV, has (+2/0) at 0.39 eV. That puts (+2/0) 4.05 eV below HSE06's conduction-band bottom. Not all of that study's levels are settled.", "At a charge of 0, one H atom nearby moves 1.0 Å, into the empty site, and then has 1 C at 1.10 Å. At a charge of −1, with one unpaired electron and 65% of the atoms' spin on four C and one O, one H atom nearby moves 1.0 Å, into the empty site, and then has 1 C at 1.10 Å. At a charge of +2, its nearest H (at first 1.01 Å away) moves about 0.9 Å outwards.", "At a charge of +2, DD-RSH-CAM leaves a force of 2.6 eV/Å, net of any in the perfect cell, on an atom, so that state might gain up to some tenths of an eV by relaxing.", "It didn't settle on every site, so a lower one may have been missed.", "The remaining notes are on the crystal's structure and ground state.", "Its volume ends 5% smaller than in the measured structure from which it began. The calculation leaves out thermal and zero-point expansion."]}, "run_times": {"this_property": ["Our DFT code, r²SCAN DFPT permittivity and Born charges with their ground state (60 atoms, 18 k-points, further k-points of its own for the field's response): 86 s on 16 vCPUs (Intel Xeon).", "Our DFT code, RPA@r²SCAN dielectric matrix at one q-point with its ground state (60 atoms, 2 k-points, 2,397 empty bands, 100 eV screening cutoff): 4.7 min on 16 vCPUs (Intel Xeon).", "Our DFT code, DD-RSH-CAM single point (60 atoms, 12 k-points): 7.0 min on 16 vCPUs (Intel Xeon).", "Our DFT code, DD-RSH-CAM's screened stand-in single point with band energies (60 atoms, 12 k-points, bands at 2 k-points): 6.2 min on 16 vCPUs (Intel Xeon).", "Our DFT code, r²SCAN single point, 2 runs (60 atoms): 10 s (18 k-points) and 20 s (80 k-points) on 16 vCPUs (AMD EPYC).", "Our DFT code, r²SCAN single point with band energies, 3 runs (60 atoms, 18 k-points): from 10 s (bands at 15 k-points) to 23 s (bands at 88 k-points) on 16 vCPUs (AMD EPYC), summing to 52 s.", "Our DFT code, HSE06 single point with band energies (60 atoms, 12 k-points, bands at 2 k-points): 2.4 min on 16 vCPUs (AMD EPYC).", "Our DFT code, r²SCAN single point with band energies (60 atoms, 36 k-points, bands at 4 k-points): 9 s on 16 vCPUs (AMD EPYC).", "Our DFT code, r²SCAN DFPT Γ-point phonons, permittivity and Born charges with their ground state (60 atoms, 18 k-points, further k-points of its own for the field's response): 89 s on 16 vCPUs (AMD EPYC).", "pydefect, finite-size charge corrections, 16 runs: 2 to 3 s each on 4 vCPUs (AMD EPYC), summing to 41 s.", "Its runs, timed or not, include those on the perfect crystal, and the semilocal search for the defect's structures."]}}